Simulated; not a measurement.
{"material": "amorphous W₅₂B₄₀Hf₈", "nominal_atomic_percent": {"B": 40.0, "Hf": 8.0, "W": 52.0}, "how_its_cells_were_made": "The learned potential PET-MAD-S 1.6 cooled 6 melts of about 100 atoms (starting temperature 4500 K) at 120 K/ps, with its pressure corrected to DFT's, to 45% of their starting temperature, and then to 300 K in a few ps. VASP, in r²SCAN at one k-point, without spin, then relaxed each glass's atoms and volume at 0 K. So fast a quench leaves more disorder than a real glass has, and the composition may really crystallise or unmix.", "cell": "Number 5 of 6. One cell's values scatter about the glass's.", "atoms_in_the_cell": {"B": 40, "Hf": 8, "W": 52}, "structure": {"method": "A learned potential's quench, relaxed in r²SCAN by VASP.", "cubic_cell_side_angstrom": 10.778, "positions_angstrom": {"B": [[10.61, 6.09, 7.52], [2.14, 7.01, 6.23], [8.77, 2.21, 10.13], [3.44, 10.05, 8.07], [8.98, 8.15, 4.14], [3.95, 9.01, 9.63], [7.82, 4.18, 7.61], [1.12, 8.37, 6.34], [7.69, 6.63, 0.05], [9.63, 1.79, 2.79], [1.39, 0.37, 1.97], [10.75, 0.46, 2.93], [0.66, 3.32, 0.79], [1.05, 2.97, 7.46], [5.07, 4.94, 4.3], [1.28, 4.59, 3.78], [3.12, 6.08, 2.1], [2.61, 0.7, 8.87], [5.31, 3.73, 8.73], [0.95, 7.83, 0.87], [7.25, 0.47, 4.99], [1.1, 1.42, 9.15], [6.21, 9.65, 10.23], [1.14, 8.81, 4.52], [9.32, 5.55, 0.29], [4.62, 1.14, 0.93], [6.27, 3.54, 7.15], [5.44, 2.18, 2.35], [0.91, 1.52, 6.38], [9.28, 9.88, 1.04], [3.75, 6.62, 6.9], [10.15, 10.31, 8.28], [5.02, 2.31, 7.55], [3.75, 9.84, 3.27], [4.61, 5.59, 0.99], [8.85, 3.48, 8.83], [8.98, 5.57, 5.04], [4.02, 0.26, 4.68], [6.64, 10.35, 8.67], [6.44, 6.08, 1.16]], "Hf": [[0.23, 6.59, 4.92], [5.12, 7.39, 2.81], [5.17, 2.4, 4.82], [1.13, 9.74, 10.29], [7.09, 1.19, 0.84], [0.59, 5.64, 1.85], [3.55, 8.84, 5.48], [8.41, 6.37, 2.68]], "W": [[10.23, 8.23, 8.05], [8.91, 5.77, 8.84], [7.27, 8.8, 1.3], [2.97, 7.37, 0.31], [3.65, 4.01, 2.75], [1.29, 10.36, 7.37], [9.75, 3.89, 4.0], [10.06, 9.42, 5.43], [8.71, 10.47, 9.8], [5.37, 8.49, 7.66], [3.92, 5.58, 9.16], [4.7, 0.53, 9.51], [10.52, 8.68, 2.61], [2.32, 1.62, 0.25], [5.83, 10.69, 3.28], [2.55, 4.46, 0.37], [10.01, 1.32, 5.03], [6.99, 8.88, 4.8], [3.03, 5.95, 4.49], [3.2, 1.28, 6.64], [2.48, 7.96, 8.19], [7.12, 4.59, 5.28], [1.83, 5.13, 7.34], [4.86, 3.15, 0.19], [0.28, 3.67, 9.5], [7.9, 2.22, 6.23], [1.01, 2.61, 2.74], [6.31, 5.79, 7.96], [6.4, 4.23, 2.45], [5.61, 0.14, 6.59], [7.59, 8.15, 9.05], [5.62, 6.8, 5.57], [5.5, 7.37, 10.39], [3.06, 3.0, 8.71], [7.03, 1.93, 8.71], [4.46, 9.73, 1.0], [2.34, 8.22, 2.74], [1.69, 0.17, 4.45], [9.21, 3.53, 1.32], [10.38, 1.2, 0.67], [8.65, 10.51, 3.1], [9.96, 1.62, 8.04], [9.94, 4.17, 6.74], [9.64, 7.78, 0.14], [4.33, 4.36, 6.56], [0.85, 6.4, 9.69], [3.39, 1.3, 2.73], [1.83, 3.23, 5.33], [7.29, 4.27, 10.46], [8.33, 7.15, 6.31], [7.61, 2.17, 3.49], [8.16, 10.31, 7.03]]}}, "density": {"method": "The volume that VASP's r²SCAN gave after the learned potential's quench.", "known_error": "Against 31 measured amorphous metals it was 3% high on average, and its root-mean-square error in a change was 9%.", "g_per_cm3": 15.1}, "resistivity": {"method": "Calculated by the Kubo–Greenwood formula, in r²SCAN without spin, by our plane-wave PAW DFT code, at 500 eV on a shifted 3×3×3 mesh. The formula's delta function is broadened to a half-width of 0.1 eV at 1/e of its height. The conductivity is averaged over the axes. The structure is VASP's relaxed one, with no thermal motion, so the temperature enters only by the Fermi function. Spin–orbit coupling, localisation beyond the cell, and a real sample's impurities, voids and surfaces are left out.", "known_error": "It narrowly missed our bar on 93 measured amorphous metals with under 40% of Mn, Fe and Co. It was about 10% low on average, and the root-mean-square error of the logarithm was 26% (32% among films), against 53% for one constant. By a split made afterwards, the 71 that are based on transition metals give 21% against 28%, with 83% of clearly different pairs in the right order, where our bar is 85%. All ten that measure over 300 µΩ cm came out at 0.4 to 0.7 of that. Only one of the 93 held nitrogen, and none was a boride or phosphide of an early transition metal.", "cautions": ["Some of these results are doubtful; see the notes after them."], "at_300_k_microohm_cm": 212.0, "at_other_broadenings_microohm_cm": {"0.05 eV": 274.0, "0.2 eV": 182.0, "0.4 eV": 174.0}, "notes_on_the_results": {"cautions": ["In this cell, the program found no broadening at which the conductivity is level at 300 K.", "Halving or doubling the broadening changes it by over a fifth, so it isn't converged.", "The ten checked alloys that were calculated at over 200 µΩ cm came out at 0.5 to 1.4 of their measured values, and mostly too low."]}}, "density_of_states": {"method": "Our sums over the same levels, in r²SCAN without spin, by our plane-wave PAW DFT code, each broadened by exp(−x²/s²) with s = 0.15 eV, and counting both spins.", "known_error": "It wasn't checked against measurements. A measured Sommerfeld coefficient is larger than the bare one, by the electrons' coupling to vibrations and spins.", "at_the_fermi_level_per_ev_and_atom": 0.37}, "run_times": ["r²SCAN ground state and Kubo–Greenwood sums in our DFT code (100 atoms): 127 s on 16 vCPUs (AMD EPYC)."]}